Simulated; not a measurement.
{"formula": "GaAlAs2", "space_group": "P-4m2", "property": "a dopant's or impurity's charge states, levels and formation energy", "of": {"defect": "P on As's site"}, "series": ["Guests on As's site in GaAlAs2 (P-4m2)", "P on As's site in different crystals"], "results": {"r²SCAN": {"method": {"name": "r²SCAN supercell at one k-point, searched from several starting structures in PBEsol, corrected for its size, and set against HSE06's band edges, with the energies of the states that are stable or nearly so from a larger supercell of 96 atoms at four k-points", "program": "VASP 6.6.1 for the supercells and the alignment of the band edges, and our DFT code for the host's permittivities, gap in HSE06 and competing phases, with our own scripts for the search, the relaxations and the size correction", "known_error": "As it's run here, against 16 measured levels of s and p elements on a site (12 in Si or Ge), this method was 0.09 eV off on average, or 7% of the gap (34% at worst), where guessing mid-gap is 31% off. That passed our mark. It gave no value for 2 more. The tests of the method as it's run here weren't blind: the calculation, and our rules for which values count, were refined after results on those cases had been seen, though nothing was fitted to them. Formation energies were checked only for 8 interstitial 3d metals in Si, and were 0.43 eV (16%) from measured ones on average, and mostly too low.", "formation_energies": "They are VASP's, all lowered by 0.01 eV, which is our DFT code's difference from it on single points at a charge of 0, each with its own elements. That is because VASP's PAW files here are lighter."}, "values": {"host_band_gap_in_HSE06_eV": 1.85, "stable_charges": [0], "transition_levels": [], "formation_energy_with_fermi_level_at_valence_band_top_eV": {"0": 0.1}, "formation_energy_with_fermi_level_in_mid_gap_eV": 0.1, "growth_for_these_energies": {"favours_the_defect": "most", "chemical_potentials_from_elements_at_0_K_eV": {"P": -0.24, "As": 0.0}, "in_equilibrium_with": ["solid AlAs from the Materials Project", "solid AlP from the Materials Project"]}}, "bader_charges": {"method": "Bader's partition of r²SCAN's density in our DFT code, on VASP's structures and spins, in units of e. They are usually much smaller than formal charges.", "by_the_cell's_charge": {"0": {"guest": -1.57, "atom_that_it_replaces": -1.45, "nearest_neighbours": [{"element": "Ga", "count": 2, "mean_charge": 0.82, "in_the_perfect_crystal": 0.79}, {"element": "Al", "count": 2, "mean_charge": 2.13, "in_the_perfect_crystal": 2.11}]}}}, "second_code": {"method": "Our DFT code repeated the stable states in r²SCAN as single points on VASP's structures and spins, with its own PAW files and its own energies of the elements. It then searched each for a lower electronic state, with the spin free and the atoms held. The structures, the band edges, any change in a larger supercell and any hydrogen-like estimate are taken from the first calculation, so those aren't checked.", "formation_energy_from_the_elements_in_mid_gap": {"VASP_eV": -0.14, "dft_eV": -0.15, "difference_as_percent": -4.2}, "search_by_charge": {"0": "It found no state more than 0.05 eV lower."}}}, "HSE06": {"method": {"name": "HSE06 supercell at one k-point, with the atoms relaxed from where r²SCAN left them after a search in PBEsol, and corrected for its size, with r²SCAN's changes of energy in a larger supercell of 96 atoms at four k-points", "program": "Our DFT code, after the semilocal runs in VASP 6.6.1, with our own scripts for the search, the relaxations and the size correction", "known_error": "As it's run here, against 18 measured levels of s and p elements on a site (13 in Si or Ge), this method was 0.08 eV off on average, or 9% of the gap (36% at worst), and mostly too high, where guessing mid-gap is 32% off. That passed our mark. The tests of the method as it's run here weren't blind: the calculation, and our rules for which values count, were refined after results on those cases had been seen, though nothing was fitted to them."}, "values": {"host_band_gap_eV": 1.85, "stable_charges": [0], "transition_levels": []}}, "DD-RSH-CAM": {"method": {"name": "DD-RSH-CAM supercell at one k-point, with the atoms relaxed from where r²SCAN left them after a search in PBEsol, and corrected for its size, with r²SCAN's changes of energy in a larger supercell of 96 atoms at four k-points", "program": "Our DFT code, after the semilocal runs in VASP 6.6.1, with our own scripts for the search, the relaxations and the size correction", "known_error": "As it's run here, against 16 measured levels of s and p elements on a site (13 in Si or Ge), this method was 0.10 eV off on average, or 10% of the gap (42% at worst), and mostly too high, where guessing mid-gap is 31% off. That passed our mark. It gave no value for 2 more. The tests of the method as it's run here weren't blind: the calculation, and our rules for which values count, were refined after results on those cases had been seen, though nothing was fitted to them."}, "values": {"host_band_gap_eV": 2.01, "stable_charges": [0], "transition_levels": []}}}, "agreement": "The functionals r²SCAN, HSE06 and DD-RSH-CAM agree that this defect stays neutral, with no donor or acceptor level. These results aren't independent: the hybrids start from r²SCAN's structures and spins, or from each other's, and try no other charge, and r²SCAN takes HSE06's band edges.", "formation_energy_from_the_elements_in_mid_gap": {"about": "The guest comes from its element at 0 K, and any atom that it replaces returns to its own, so no compound limits their chemical potentials. The Fermi level is in the middle of HSE06's gap, and each method has its own lowest charge there. The elements have r²SCAN's structures and magnetic orders in each method, but for weak moments and moves worth under 0.05 eV, and any change that r²SCAN found in a larger supercell is added in each. Unless it's noted otherwise, the r²SCAN and rev-vdW-DF2 values are VASP's, shifted by our DFT code's difference from it on single points in r²SCAN. The HSE06 value comes from the same code and supercells as its levels, with no dispersion forces. The rev-vdW-DF2 value comes from single points in VASP on r²SCAN's structures and spins, at each charge within 0.5 eV of the lowest in r²SCAN. HSE06's and rev-vdW-DF2's formation energies haven't been checked against measurements.", "r²SCAN": {"program": "VASP, shifted towards our DFT code", "charge": 0, "energy_eV": -0.15}, "HSE06": {"program": "our DFT code", "charge": 0, "energy_eV": -0.15, "by_charge_with_fermi_level_at_valence_band_top_eV": {"0": -0.15}}, "rev-vdW-DF2": {"program": "VASP, shifted towards our DFT code", "charge": 0, "energy_eV": -0.2}, "agreement": {"on_the_sign": "they agree", "spread_eV": 0.05, "spread_as_percent_of_the_mean_size": 30}}, "explaining_quantities": {"about": "These are for the first supercell, and the charges that came out stable, except those whose energy is only an estimate. Each functional relaxes from the last one's structure, and stops once it's predicted to gain under 8 meV more (16 in r²SCAN, after its first step), so distances may be a few hundredths of an Å off its own minimum, or still the last one's. One k-point can split bonds that should be equal, by as much as 6% for a soft centre in a narrow gap, and so a splitting of that size doesn't show a real distortion. A guest's move off its site may be false too. Orbitals are Kohn–Sham ones at the supercell's one k-point, which misses the band edges, and count from that functional's own valence-band top with no correction for the cell's charge, so they aren't transition levels. The nearest atoms needn't all be bonded.", "host_band_edges_on_r²SCAN's_structure_with_the_mean_potentials_aligned": {"r²SCAN": {"valence_band_top_eV": 0.0, "conduction_band_bottom_eV": 1.45}, "HSE06": {"valence_band_top_eV": -0.2, "conduction_band_bottom_eV": 1.65}}, "host_static_permittivity_in_r²SCAN_principal_values": [11.8, 11.8, 11.8], "r²SCAN": {"moments_and_shares": "within VASP's atomic spheres", "nearest_atoms_of_the_replaced_atom_Å": {"Al": [2.46, 2.45], "Ga": [2.46, 2.46]}, "by_charge": {"0": {"no_atom_moved_in_this_functional": true, "nearest_atoms_Å": {"Al": [2.39, 2.39], "Ga": [2.4, 2.4]}, "guest_off_its_site_Å": 0.0, "largest_move_of_a_host_atom_Å": 0.07, "the_cell's_moment_μB": 0, "highest_filled_orbital": {"eV": -0.14, "percent_on_the_guest": 2}, "lowest_empty_orbital": {"eV": 2.11, "percent_on_the_guest": 3}}}}, "HSE06": {"moments_and_shares": "Hirshfeld's and Voronoi's, in our DFT code", "nearest_atoms_of_the_replaced_atom_Å": {"Al": [2.46, 2.45], "Ga": [2.46, 2.46]}, "by_charge": {"0": {"no_atom_moved_in_this_functional": true, "nearest_atoms_Å": {"Al": [2.39, 2.39], "Ga": [2.4, 2.4]}, "guest_off_its_site_Å": 0.0, "largest_move_of_a_host_atom_Å": 0.07, "the_cell's_moment_μB": 0, "highest_filled_orbital": {"eV": -0.18, "percent_on_the_guest": 2}, "lowest_empty_orbital": {"eV": 2.47, "percent_on_the_guest": 3}}}}, "DD-RSH-CAM": {"moments_and_shares": "Hirshfeld's and Voronoi's, in our DFT code", "nearest_atoms_of_the_replaced_atom_Å": {"Al": [2.45, 2.45], "Ga": [2.46, 2.46]}, "by_charge": {"0": {"no_atom_moved_in_this_functional": true, "nearest_atoms_Å": {"Al": [2.38, 2.38], "Ga": [2.4, 2.4]}, "guest_off_its_site_Å": 0.0, "largest_move_of_a_host_atom_Å": 0.07, "the_cell's_moment_μB": 0, "highest_filled_orbital": {"eV": -0.18, "percent_on_the_guest": 2}, "lowest_empty_orbital": {"eV": 2.54, "percent_on_the_guest": 3}}}}}, "structure": {"host": {"relaxed_in": "r²SCAN", "relaxed_by": "our DFT code", "cell": {"a": 4.014, "c": 5.669}, "sites": [["Ga", "1a", 0, 0, 0], ["Al", "1c", 0.5, 0.5, 0.5], ["As", "2g", 0, 0.5, 0.2507]], "starting_structure": "an ordered model of a disordered alloy, made by putting other elements into a structure from the Materials Project or the Crystallography Open Database and relaxing it with the learned potential PET-OMat"}, "defect_in_r²SCAN": {"supercell_vectors_Å": [[-4.014, -8.028, -5.669], [4.014, -8.028, 5.669], [-8.028, 4.014, 5.669]], "the_16_nearest_atoms_from_the_guest_by_charge_Å": {"0": [["Al", -1.95, 0.01, 1.38], ["Al", 1.95, 0.0, 1.37], ["Ga", 0.0, 1.96, -1.38], ["Ga", 0.0, -1.96, -1.38], ["As", -2.0, -1.99, 2.81], ["As", 2.0, -2.0, 2.81], ["As", 2.0, 2.0, 2.81], ["As", -2.0, 2.0, 2.81], ["As", 4.0, 0.0, 0.0], ["As", -4.0, 0.01, 0.01], ["As", -2.0, -1.99, -2.83], ["As", 1.99, 2.0, -2.83], ["As", 2.0, -1.99, -2.83], ["As", -2.0, 2.0, -2.83], ["As", 0.0, -4.0, 0.0], ["As", 0.01, 4.01, 0.0]]}}}, "notes": {"on all the methods": ["Charges from +2 to −2 were calculated, in a supercell of 48 atoms whose images lie 10.6 Å apart. There, at one mean-value k-point, away from Γ, VASP relaxed 27 defect structures with PBEsol, and then, with r²SCAN, the best at each charge that the defect held. A relaxation stops, often at its first step in the second functional, once it is predicted to gain under 4 meV more in the first or 8 meV in the second (16 after its first step), and that gain is counted. One that runs out of steps may have up to 50 meV left. The size correction (after Kumagai and Oba) uses a static permittivity of 11.8. Of the structures in PBEsol, 4 began from random distortions, at a charge of 0. Where PBEsol left other forms near the best there, the lowest few were relaxed in r²SCAN too. Last, one in PBEsol began from the best structure of a nearby charge. That stage found no clearly lower state that is counted.", "An electron that might trap itself beside it wasn't sought.", "Only the nearest neighbours are listed, so longer bonds may be left out.", "Every value leaves out spin–orbit coupling, which in r²SCAN narrows the host's gap by 0.10 eV (7%).", "The host was relaxed with its symmetry kept. On a coarser k-mesh that both codes took, VASP's gap with the supercell's PAW files differs from our DFT code's in HSE06 by −0.003 eV (−0.2%), and in DD-RSH-CAM by −0.003 eV (−0.2%).", "DD-RSH-CAM's share of exact exchange comes from the electronic permittivity in r²SCAN, and wasn't made self-consistent. Fitted to the screening in the random-phase approximation on r²SCAN's bands, its inverse range is 1.20 Å⁻¹.", "The search can still miss a lower structure. In 91 settled defects of a random sample, twelve further random starting structures at each charge that they held lowered the least energy at some Fermi level by over 0.1 eV in 11, in r²SCAN's first supercell. The median of those falls was 0.4 eV (17% of the gap), and the largest 1.9 eV. Counting unstable charges too, 27 of 424 states fell by over 0.1 eV. This record's values include no such further random structures.", "To scale any error here, 0.1 eV is 5.4% of this crystal's gap in HSE06. The tests and other runs of ours that the methods' notes cite mostly used earlier builds of the programs."], "on r²SCAN": ["Aligned by the mean electrostatic potential, HSE06's valence-band top lies 0.20 eV below r²SCAN's, and its conduction-band bottom 0.19 eV above r²SCAN's, whose gap is 1.45 eV with the supercell's settings. Unless it is said below, a deep level stays put while those edges move, so its depth changes by that edge's shift.", "With r²SCAN, VASP also relaxed the states that are stable or nearly so in a larger supercell, of 96 atoms whose images lie 13.9 Å apart, and corrected them likewise. That changed their energies by 0.00 eV at 0. In that cell they and the perfect crystal were last relaxed with four k-points in place of one, which by itself changed their energies by up to 0.01 eV. The results include those changes, while the structures are the first cell's. Any other charge takes the change of the nearest one that was repeated. Counting from the valence-band top, the first cell alone gave no level in the gap.", "The defect is neutral at every Fermi level, with no level in the gap.", "At a charge of 0, it has 2 Al at 2.39 Å and 2 Ga at 2.40 Å, where As had 2 Al at 2.45 Å and 2 Ga at 2.46 Å.", "These energies put the crystal 4 meV per atom above its competing phases of other formulas, which is within the functional's error, so it is taken as level with them, which narrows the chemical potentials' range or fixes them.", "With the Fermi level at the valence-band top, the formation energy is 1.91 eV at a charge of +2. By these runs that charge is never stable, and in a larger cell the defect may not keep it.", "The chemical potentials rest on energies at 0 K in r²SCAN, by our DFT code, of the elements, the host and any competing phases, each relaxed within its symmetry and searched for lower magnetic states in small cells. Those phases were picked from lists of known and predicted crystals by earlier calculations and learned potentials' estimates, so one may have been missed. Unmeasured cells that seem to be only the host with a little of the guest weren't counted.", "The formation energy depends only on the difference between the two chemical potentials, and other pairs may give the same."], "on HSE06": ["Our DFT code then relaxed the perfect cell and two of the defect's structures in HSE06, on the same lattice. The perfect cell's atoms hardly moved. The valence-band top and the gap of 1.85 eV are HSE06's by our DFT code for the crystal's own cell, whose atoms were relaxed likewise, but on a k-mesh and with its symmetry kept. That hardly changed the gap.", "At each structure's end our DFT code searched for a lower electronic state, with the net spin free. The atoms were held in that search, so it can miss a state that is lower only once they have moved. For the states that count it found none more than 0.03 eV lower.", "With r²SCAN, VASP also relaxed the states that are stable or nearly so in a larger supercell, of 96 atoms whose images lie 13.9 Å apart, and corrected them likewise. That changed their energies by 0.00 eV at 0. In that cell they and the perfect crystal were last relaxed with four k-points in place of one, which by itself changed their energies by up to 0.01 eV. HSE06 wasn't run in that cell, and its energies at those charges are given the same changes. Any other charge takes the change of the nearest one that was repeated.", "The defect is neutral at every Fermi level, with no level found in the gap. No positive state was found to be stable in the gap. No negative state was found to be stable in the gap.", "Counting from the valence-band top, the study from r²SCAN's energies, in the same gap, has no level in the gap.", "At a charge of 0, it has 2 Al at 2.39 Å and 2 Ga at 2.40 Å, where As had 2 Al at 2.45 Å and 2 Ga at 2.46 Å.", "The defect's own relaxation in HSE06 gained 0.08 eV at +2 and 0.00 eV at 0."], "on DD-RSH-CAM": ["Our DFT code then relaxed the perfect cell and two of the defect's structures in DD-RSH-CAM, on the same lattice. The perfect cell's atoms moved by up to 0.01 Å, which gained 0.01 eV, and the defect's structures were given the same moves beforehand. The valence-band top and the gap of 2.01 eV are DD-RSH-CAM's by our DFT code for the crystal's own cell, whose atoms were relaxed likewise, but on a k-mesh and with its symmetry kept. That narrowed the gap by 0.01 eV. DD-RSH-CAM's share of exact exchange falls from 100% at short range to 10% at long range, which is the inverse of the crystal's electronic permittivity, and is half way between at 0.4 Å.", "At each structure's end our DFT code searched for a lower electronic state, with the net spin free. The atoms were held in that search, so it can miss a state that is lower only once they have moved. For the states that count it found none more than 0.03 eV lower.", "With r²SCAN, VASP also relaxed the states that are stable or nearly so in a larger supercell, of 96 atoms whose images lie 13.9 Å apart, and corrected them likewise. That changed their energies by 0.00 eV at 0. In that cell they and the perfect crystal were last relaxed with four k-points in place of one, which by itself changed their energies by up to 0.01 eV. DD-RSH-CAM wasn't run in that cell, and its energies at those charges are given the same changes. Any other charge takes the change of the nearest one that was repeated.", "The defect is neutral at every Fermi level, with no level found in the gap. No positive state was found to be stable in the gap. No negative state was found to be stable in the gap.", "Counting from the valence-band top, the study from r²SCAN's energies, in HSE06's gap of 1.8 eV, has no level in the gap.", "At a charge of 0, it has 2 Al at 2.38 Å and 2 Ga at 2.40 Å, where As had 2 Al at 2.45 Å and 2 Ga at 2.46 Å.", "The defect's own relaxation in DD-RSH-CAM gained 0.06 eV at +2 and 0.00 eV at 0."]}, "run_times": ["HSE06 single point, with a search for lower states, in our DFT code (48 atoms): 100 s on 8 vCPUs (AMD EPYC).", "HSE06 relaxation, with a search for lower states, in our DFT code, 3 runs (48 atoms): 65 to 295 s each on 8 vCPUs (AMD EPYC).", "HSE06 band edges of the host in our DFT code (4 atoms): 5 s on 16 vCPUs (AMD EPYC).", "HSE06 relaxation of the host's own cell in our DFT code (4 atoms): 9 s on 8 vCPUs (AMD EPYC).", "HSE06 band edges of the host in our DFT code (4 atoms): 15 s on 8 vCPUs (Intel Xeon).", "DD-RSH-CAM single point, with a search for lower states, in our DFT code (48 atoms): 183 s on 8 vCPUs (AMD EPYC).", "DD-RSH-CAM relaxation, with a search for lower states, in our DFT code, 3 runs (48 atoms): 120 to 349 s each on 8 vCPUs (AMD EPYC, Intel Xeon).", "DD-RSH-CAM band edges of the host in our DFT code (4 atoms): 6 s on 16 vCPUs (AMD EPYC).", "DD-RSH-CAM relaxation of the host's own cell in our DFT code (4 atoms): 11 s on 8 vCPUs (AMD EPYC).", "DD-RSH-CAM band edges of the host in our DFT code (4 atoms): 22 s on 8 vCPUs (Intel Xeon).", "HSE06 single point of a reference in our DFT code, 2 runs (2 to 4 atoms): 9 to 28 s each on 8 vCPUs (AMD EPYC).", "r²SCAN single point, with a search for lower states, in our DFT code, 2 runs (48 atoms): 27 to 38 s each on 8 vCPUs (AMD EPYC).", "r²SCAN single point of a reference in our DFT code, 2 runs (2 to 4 atoms): 3 to 5 s each on 8 vCPUs (AMD EPYC)."]}